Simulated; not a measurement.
{"formula": "FrTi2Cl7", "space_group": "P2_1/m", "property": "a calculation that gave no result", "of": {"calculation": "magnetocrystalline anisotropy", "settings": {"functional": "r2SCAN", "self-consistent": false}}, "method": {"name": "magnetocrystalline anisotropy, for the crystal as relaxed in r²SCAN+U+rVV10 (U = 1.4 eV on Ti)", "program": "dft"}, "notes": ["The remaining notes are on the crystal's structure and ground state.", "Nearly all the compounds of Fr from which the hull is built are copies of like elements' compounds, so a missing competing phase is likelier than usual.", "In our tests on five chlorides and bromides, the gap in r²SCAN with a U was up to 1.5 eV too narrow.", "r²SCAN+U+rVV10 can choose the wrong magnetic order, or give one to a crystal that really has none.", "A U can give moments to a compound with one d electron that really has none, as it does the metal SrVO₃, and VO₂, whose ions really pair."], "caution": "The crystal's structure or ground state is in some doubt; see the notes after the results.", "structure": {"cell": {"a": 6.306, "b": 11.75, "c": 7.297, "beta": 91.09}, "sites": [["Fr", "2e", 0.0584, 0.25, 0.3617], ["Ti", "4f", 0.4066, 0.1105, 0.8556], ["Cl", "2e", 0.1092, 0.25, 0.8635], ["Cl", "2e", 0.5643, 0.25, 0.6416], ["Cl", "2e", 0.5532, 0.25, 0.088], ["Cl", "4f", 0.2549, 0.0048, 0.6282], ["Cl", "4f", 0.2654, 0.5011, 0.1096]], "relaxed_in": "r²SCAN+U+rVV10 (U = 1.4 eV on Ti)", "starting_structure": "a guess, made by putting other elements into another crystal's structure, with its cell estimated from like compounds, by learned potentials and a fit to DFT's volumes"}, "ground_state": {"method": "r²SCAN+U+rVV10", "program": "dft", "energy_above_hull_meV_per_atom": 7, "magnetic_order": "antiferromagnetic"}, "notes_on_the_results": {"notes": ["The anisotropy is not settled, since second variation couldn't be solved, and self-consistent runs alone aren't made for an order of so low a symmetry. The finest k-mesh has 45 points, with a smearing of 0.05 eV.", "The remaining notes are on the crystal's structure and ground state.", "The crystal lies 7 meV per atom above another structure of this formula, one built by analogy with a form of CsTi₂Cl₇, in space group P2/c."]}, "run_times": {"this_calculation": ["r²SCAN single point with force-theorem magnetic anisotropy, stopped by an error (20 atoms, 18 k-points, spin-polarised): 2.3 min on 16 vCPUs (Intel Xeon).", "r²SCAN single point (20 atoms, 18 k-points, spin-polarised): 4.1 min on 4 vCPUs (Intel Xeon).", "r²SCAN single point (20 atoms, 45 k-points, spin-polarised): 88 s on 16 vCPUs (Intel Xeon).", "pymatgen, Ewald sums of magnetic dipoles: 1 s on 4 vCPUs (AMD EPYC).", "Together these used 77 vCPU-minutes."]}}